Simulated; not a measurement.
{"material": "amorphous SiO₂/largely crystalline HfO₂ with an oxide layer of 75% P and 25% Zr", "family": "dipole layers between amorphous silica and largely crystalline hafnia", "design": {"dopant": "Zr", "codopant": "P", "share": 75}, "added_cations_1e14_per_cm2": {"P": 5.44, "Zr": 1.81}, "method": "Learned potentials made this structure. NEP89 quenched the two films, and PET-MAD relaxed them, and then, with every mass set to 25 u, melted the middle of the stack at 5000 K, held it at 3200 K for 4.5 ps, cooled it to 1400 K in 9 ps and then to 100 K, and relaxed it. r²SCAN at 500 eV (PAW, Γ point, dipole correction) then relaxed it for up to 12 steps, towards 0.12 eV/Å. Atoms tagged 0 stayed where the potentials put them, and those tagged 2 moved as one body. The undoped stacks' and crystalline oxides' values were calculated beforehand in the DFT code, with the same PAW files. A threshold shift is the vacuum step of a blank, which is the same stack with a layer of HfO₂, less this stack's. In trials with P alone, no chain of bonds joined the silica to the hafnia in 3 of 16 cells. The shift of such a cell is that of two separate faces with the oxide between them, and not of a bonded gate stack.", "check_against_measurements": "This method missed its check: for six elements, differences between mean shifts were 0.32 V off, where 0.25 was allowed and predicting no change gives 0.44. That supports a large change's direction, and not its size. The other quantities are unchecked. No measured shift was compared for P. No measured shift was compared for Zr.", "limits": "There is no silicon channel, gate metal or fixed charge, and the layer was put at the interface by hand. The potentials have no explicit long-range electrostatics. PET-MAD's energies favour large dipoles more than r²SCAN's do, so it probably exaggerates differences between layers. The slab's free faces can set its gap. The melt's height is fixed by an assumed volume for each oxide, which the added thickness mostly repeats.", "note": "This is one small glass. Its step scatters from glass to glass by 0.6 to 1.2 V, depending on the layer, so only the mean of many is a prediction. A state's shares are as the DFT code divides it among the atoms, and another division would give other shares.", "zero_of_the_shifts": "The blank only adds HfO₂ to HfO₂, which should shift nothing, yet its vacuum step lies 0.26 ± 0.05 V from that of the stack with no layer, for an unknown cause. So the zero of these shifts is unsure by about that much, and those from the blank were mostly more negative than the measured ones.", "threshold_shift_of_all_cells_V": {"mean": -0.471, "standard_error": 0.108, "cells": 128, "mean_from_the_stack_with_no_layer": -0.206}, "r2SCAN": {"vacuum_step_hafnia_less_silica_eV": -3.156, "slab_gap_eV": 3.084, "highest_filled_state_shares": {"Si": 0.04, "O": 0.96, "Hf": 0.0, "P": 0.0, "Zr": 0.0}, "lowest_empty_state_shares": {"Si": 0.0, "O": 0.39, "Hf": 0.6, "P": 0.0, "Zr": 0.0}, "threshold_shift_V": 1.783, "largest_force_left_eV_per_angstrom": 0.116, "dopants": {"P": {"effective_coordination_number": 3.91, "oxygen_bond_angstrom": 1.536, "share_of_its_oxygens_on_Si": 0.0, "share_of_its_oxygens_on_Hf": 0.7}, "Zr": {"effective_coordination_number": 4.68, "oxygen_bond_angstrom": 2.047, "share_of_its_oxygens_on_Si": 0.18, "share_of_its_oxygens_on_Hf": 0.27}}, "Si_O_Si_bridges": 47, "oxygens_on_one_Si": 2, "O_O_bonds": 0}, "structure_from_the_learned_potentials": {"cell_angstrom": [10.5, 10.5, 30.0], "elements": "Si Si Si O Si O Si O O O O Si Si Si Si O O Si O Si Si O O Si O Si O O Si O O Si O Si O Si Si O Si Si Si O O O O O O O O Si O O O O Si O O O O O O O O O O O O O O O O O O Hf Hf O O O O O O O O O Hf O O O O O O O O Hf O O O Hf O Hf O O Hf O Hf Hf Hf O O O Hf O O Hf Hf O O Hf O O Hf Hf O O O Hf Hf O O Hf Hf O Hf O O O O Hf Hf O O Hf O O O O P O O P O O Zr P O P O O O Zr P O O P O O O O O O O", "tags": "101111000111011101011101101001101000010001110000010101001001000001010111211112112111222122212111221211221122222222112222112121111211212112121221111111111111111111111111111", "positions_angstrom": [[3.043, 6.225, 12.744], [4.583, 10.281, 6.121], [5.472, 5.883, 11.069], [0.871, 1.271, 11.242], [9.138, 9.389, 13.226], [8.283, 4.092, 10.08], [7.96, 3.932, 8.507], [3.571, 0.845, 5.364], [2.392, 4.998, 7.626], [2.693, 3.489, 9.941], [5.676, 6.68, 9.673], [8.319, 6.667, 11.843], [2.43, 1.911, 5.88], [2.444, 0.815, 11.142], [4.183, 3.052, 10.396], [2.836, 0.515, 9.618], [4.439, 0.126, 7.724], [1.946, 4.725, 10.643], [9.932, 1.533, 7.38], [9.445, 4.148, 11.22], [9.729, 1.234, 11.263], [4.357, 6.645, 11.906], [4.771, 2.489, 8.902], [1.252, 8.707, 11.942], [5.538, 3.457, 15.28], [3.667, 1.329, 8.526], [2.706, 6.033, 9.93], [2.744, 3.464, 5.452], [8.448, 7.494, 6.678], [8.417, 7.998, 12.741], [2.412, 9.86, 11.867], [3.612, 7.319, 6.408], [2.37, 4.846, 12.183], [7.721, 10.218, 5.94], [0.664, 5.128, 5.76], [2.115, 6.365, 8.457], [6.062, 6.389, 8.147], [9.358, 2.685, 11.891], [2.249, 4.91, 6.001], [8.604, 1.15, 8.233], [9.87, 1.815, 5.776], [5.116, 4.269, 10.905], [0.44, 8.489, 10.48], [8.782, 7.031, 10.316], [9.361, 3.34, 5.439], [0.924, 1.578, 5.311], [7.606, 2.42, 8.049], [9.434, 7.773, 7.956], [8.337, 8.736, 5.638], [10.054, 7.512, 9.442], [4.711, 6.505, 7.287], [3.706, 1.873, 11.509], [7.852, 10.403, 7.552], [8.982, 0.124, 12.167], [9.651, 4.77, 6.182], [9.295, 4.494, 7.755], [0.575, 6.402, 8.908], [6.132, 10.405, 5.595], [3.072, 6.178, 5.352], [9.228, 5.374, 12.266], [4.128, 8.732, 5.822], [7.008, 7.414, 7.372], [8.808, 6.131, 5.848], [6.715, 4.896, 8.137], [2.352, 7.602, 7.418], [0.231, 9.102, 13.136], [8.712, 0.802, 5.196], [1.931, 7.36, 12.471], [2.51, 1.845, 7.508], [9.095, 0.997, 9.768], [6.835, 6.068, 11.888], [0.383, 4.387, 10.528], [8.663, 1.71, 24.73], [3.391, 6.885, 20.57], [8.269, 10.394, 20.706], [5.799, 7.016, 19.894], [3.86, 7.318, 16.261], [8.633, 3.461, 22.776], [2.397, 5.002, 20.039], [10.03, 1.425, 20.99], [0.979, 8.696, 24.804], [6.792, 9.044, 20.99], [7.405, 5.277, 20.808], [4.605, 5.126, 21.146], [4.788, 5.199, 23.26], [8.667, 8.703, 24.74], [8.63, 10.45, 22.784], [6.625, 5.86, 15.514], [5.908, 3.452, 22.964], [3.418, 1.703, 24.742], [8.636, 6.961, 22.774], [4.646, 3.277, 19.234], [0.663, 6.955, 22.974], [3.389, 3.481, 20.694], [9.653, 4.168, 18.953], [10.061, 5.178, 21.131], [3.419, 8.694, 24.73], [7.377, 6.952, 24.356], [6.681, 1.224, 14.895], [10.043, 5.207, 23.261], [3.516, 5.909, 14.208], [7.709, 8.028, 18.752], [7.372, 3.456, 24.356], [3.384, 6.932, 22.782], [7.806, 7.285, 20.839], [3.23, 0.011, 20.71], [10.043, 8.702, 23.273], [3.378, 10.456, 22.785], [3.379, 3.443, 22.776], [3.417, 5.19, 24.736], [10.044, 1.704, 23.268], [0.976, 1.705, 24.798], [0.974, 5.204, 24.794], [7.375, 10.454, 24.364], [5.746, 8.884, 19.005], [9.88, 7.113, 18.554], [0.656, 3.454, 22.977], [2.128, 10.45, 24.373], [6.228, 8.7, 24.788], [0.657, 10.452, 22.99], [8.554, 3.708, 20.579], [5.871, 5.031, 19.194], [6.222, 5.203, 24.785], [3.778, 7.941, 18.716], [8.664, 5.211, 24.727], [0.668, 5.717, 19.325], [9.796, 3.119, 17.215], [8.514, 7.177, 16.442], [7.418, 1.773, 20.934], [2.127, 6.946, 24.367], [3.921, 0.246, 16.982], [4.154, 8.794, 21.101], [4.787, 1.704, 23.266], [1.545, 7.27, 20.381], [6.225, 1.709, 24.789], [1.915, 2.033, 20.475], [9.36, 8.697, 21.056], [4.795, 8.698, 23.263], [6.031, 1.777, 19.395], [5.902, 10.453, 22.979], [1.31, 3.982, 17.855], [2.127, 3.45, 24.365], [5.909, 6.948, 22.965], [7.165, 3.367, 19.047], [2.57, 9.247, 17.036], [5.725, 9.506, 17.04], [2.938, 7.754, 17.363], [5.682, 1.66, 17.135], [4.234, 1.206, 15.247], [8.916, 7.951, 17.766], [4.662, 5.397, 17.76], [0.84, 2.604, 15.982], [7.682, 0.042, 16.291], [2.059, 3.101, 16.807], [9.238, 9.348, 17.343], [0.689, 1.222, 19.932], [7.156, 0.085, 18.97], [8.559, 9.776, 14.676], [2.727, 1.854, 17.47], [4.542, 5.328, 15.778], [7.776, 5.727, 16.472], [4.424, 0.13, 19.058], [3.036, 3.902, 16.008], [5.548, 1.992, 15.56], [1.815, 6.803, 17.686], [7.343, 5.632, 17.913], [4.533, 1.591, 21.137], [0.105, 1.576, 18.613], [8.584, 1.647, 16.846], [8.832, 4.663, 16.177], [1.304, 10.306, 20.011]]}, "structure_after_r2SCAN": {"cell_angstrom": [10.5, 10.5, 30.0], "elements": "Si Si Si O Si O Si O O O O Si Si Si Si O O Si O Si Si O O Si O Si O O Si O O Si O Si O Si Si O Si Si Si O O O O O O O O Si O O O O Si O O O O O O O O O O O O O O O O O O Hf Hf O O O O O O O O O Hf O O O O O O O O Hf O O O Hf O Hf O O Hf O Hf Hf Hf O O O Hf O O Hf Hf O O Hf O O Hf Hf O O O Hf Hf O O Hf Hf O Hf O O O O Hf Hf O O Hf O O O O P O O P O O Zr P O P O O O Zr P O O P O O O O O O O", "tags": "101111000111011101011101101001101000010001110000010101001001000001010111211112112111222122212111221211221122222222112222112121111211212112121221111111111111111111111111111", "positions_angstrom": [[3.108, 6.242, 12.731], [4.583, 10.281, 6.121], [5.51, 5.88, 11.06], [0.885, 1.224, 11.263], [9.208, 9.365, 13.228], [8.297, 4.089, 10.082], [7.96, 3.932, 8.507], [3.571, 0.845, 5.364], [2.392, 4.998, 7.626], [2.716, 3.503, 9.97], [5.713, 6.686, 9.677], [8.352, 6.651, 11.858], [2.43, 1.911, 5.88], [2.468, 0.803, 11.146], [4.208, 3.048, 10.399], [2.832, 0.518, 9.617], [4.439, 0.126, 7.724], [1.967, 4.735, 10.664], [9.932, 1.533, 7.38], [9.46, 4.123, 11.218], [9.744, 1.207, 11.258], [4.38, 6.673, 11.851], [4.771, 2.489, 8.902], [1.302, 8.7, 11.939], [5.773, 3.552, 15.308], [3.667, 1.329, 8.526], [2.704, 6.042, 9.935], [2.744, 3.464, 5.452], [8.448, 7.494, 6.678], [8.487, 7.963, 12.792], [2.471, 9.842, 11.861], [3.612, 7.319, 6.408], [2.41, 4.865, 12.208], [7.721, 10.218, 5.94], [0.664, 5.128, 5.76], [2.115, 6.365, 8.457], [6.062, 6.389, 8.147], [9.377, 2.658, 11.891], [2.249, 4.91, 6.001], [8.604, 1.15, 8.233], [9.87, 1.815, 5.776], [5.145, 4.267, 10.914], [0.465, 8.479, 10.496], [8.807, 7.034, 10.339], [9.361, 3.34, 5.439], [0.924, 1.578, 5.311], [7.606, 2.42, 8.049], [9.434, 7.773, 7.956], [8.337, 8.736, 5.638], [10.064, 7.512, 9.439], [4.711, 6.505, 7.287], [3.73, 1.863, 11.51], [7.852, 10.403, 7.552], [9.003, 0.092, 12.178], [9.651, 4.77, 6.182], [9.295, 4.494, 7.755], [0.575, 6.395, 8.914], [6.132, 10.405, 5.595], [3.072, 6.178, 5.352], [9.235, 5.342, 12.278], [4.128, 8.732, 5.822], [7.008, 7.414, 7.372], [8.808, 6.131, 5.848], [6.715, 4.896, 8.137], [2.352, 7.602, 7.418], [0.302, 9.113, 13.151], [8.712, 0.802, 5.196], [1.977, 7.367, 12.52], [2.51, 1.845, 7.508], [9.104, 0.977, 9.77], [6.854, 6.082, 11.913], [0.408, 4.384, 10.559], [8.835, 1.856, 24.744], [3.593, 6.998, 20.593], [8.444, 10.505, 20.727], [5.949, 7.1, 19.867], [3.81, 7.312, 16.267], [8.804, 3.606, 22.789], [2.612, 5.122, 20.005], [10.228, 1.607, 21.019], [1.15, 8.842, 24.817], [7.085, 9.057, 20.95], [7.622, 5.405, 20.781], [4.789, 5.249, 21.172], [4.959, 5.344, 23.274], [8.838, 8.848, 24.753], [8.802, 10.595, 22.797], [6.882, 5.978, 15.543], [6.079, 3.597, 22.977], [3.589, 1.848, 24.756], [8.807, 7.106, 22.788], [4.858, 3.41, 19.256], [0.834, 7.1, 22.988], [3.596, 3.613, 20.699], [9.882, 4.214, 18.978], [10.22, 5.35, 21.14], [3.59, 8.839, 24.744], [7.548, 7.097, 24.37], [6.899, 1.298, 14.978], [10.215, 5.352, 23.275], [3.708, 5.94, 14.167], [7.735, 8.14, 18.556], [7.543, 3.602, 24.37], [3.555, 7.077, 22.796], [8.218, 7.353, 20.697], [3.427, 0.149, 20.721], [10.215, 8.847, 23.286], [3.549, 10.601, 22.799], [3.55, 3.588, 22.79], [3.588, 5.335, 24.75], [10.215, 1.849, 23.282], [1.148, 1.85, 24.812], [1.145, 5.35, 24.808], [7.546, 10.599, 24.378], [5.883, 8.965, 19.033], [9.783, 7.186, 18.927], [0.827, 3.599, 22.991], [2.299, 10.595, 24.387], [6.399, 8.845, 24.801], [0.828, 10.597, 23.004], [8.747, 3.806, 20.581], [6.075, 5.146, 19.178], [6.394, 5.348, 24.799], [3.872, 8.007, 18.711], [8.835, 5.356, 24.74], [0.87, 5.818, 19.329], [10.011, 3.133, 17.226], [8.92, 7.116, 16.514], [7.601, 1.868, 20.958], [2.298, 7.091, 24.38], [4.092, 0.332, 16.975], [4.384, 8.939, 21.085], [4.958, 1.849, 23.279], [1.737, 7.349, 20.419], [6.396, 1.854, 24.803], [2.11, 2.175, 20.477], [9.632, 8.877, 21.102], [4.966, 8.843, 23.277], [6.221, 1.883, 19.391], [6.074, 10.598, 22.993], [1.517, 4.083, 17.857], [2.299, 3.595, 24.378], [6.08, 7.094, 22.979], [7.375, 3.449, 19.071], [2.705, 9.368, 17.046], [5.832, 9.612, 17.047], [2.982, 7.867, 17.383], [5.853, 1.788, 17.183], [4.452, 1.317, 15.268], [9.078, 7.995, 17.814], [4.913, 5.519, 17.717], [1.058, 2.682, 15.99], [7.87, 0.06, 16.317], [2.268, 3.198, 16.82], [9.538, 9.348, 17.405], [0.885, 1.348, 19.977], [7.314, 0.174, 18.994], [8.671, 9.751, 14.715], [2.931, 1.967, 17.502], [4.741, 5.425, 15.74], [8.024, 5.745, 16.488], [4.577, 0.247, 19.063], [3.251, 3.996, 16.027], [5.763, 2.091, 15.607], [1.761, 7.03, 17.744], [7.598, 5.665, 17.933], [4.717, 1.723, 21.154], [0.309, 1.636, 18.642], [8.814, 1.64, 16.895], [9.01, 4.625, 16.17], [1.483, 10.432, 20.107]]}, "run_times": ["melt and quench of 2 cells with the learned potential PET-MAD, 64 runs (171 atoms): 2,041 to 5,690 s each on 4 vCPUs (AMD EPYC, Intel Xeon).", "r²SCAN relaxation, 128 runs (171 atoms): 149 to 889 s each on 16 vCPUs (AMD EPYC, Intel Xeon).", "HSE06 single point, 4 runs (171 atoms): 454 to 640 s each on 16 vCPUs (AMD EPYC, Intel Xeon)."]}